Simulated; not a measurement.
{"formula": "Sc4Hf2Al3N3", "space_group": "C2/c", "property": "electric field gradients and quadrupole couplings", "method": {"name": "r²SCAN", "program": "dft", "known_error": "In our tests on 74 crystals, 83 quadrupole couplings of various elements lay typically 10% from the measured ones, and within 25% four times in five, though small ones can be far off."}, "notes": ["The gradients are for atoms at rest. Vzz is the tensor's principal value of largest size. A coupling is the size of eQVzz/h, for the isotope's tabulated quadrupole moment Q (Stone, IAEA, INDC(NDS)-0833, 2021). A site's number counts its element's sites in the structure's order.", "Spin–orbit coupling is left out, which can move the gradients at and beside Hf. In our tests it moved some heavy elements' by next to nothing, and Bi's in Bi₂Se₃ by over half."], "values": {"sites": {"Sc1": {"Vzz_1e21_V_per_m2": 1.13, "asymmetry": 0.39, "isotope": "45Sc", "quadrupole_coupling_size_MHz": 6.03, "highest_NQR_line_MHz": 1.27}, "Sc2": {"Vzz_1e21_V_per_m2": 1.13, "asymmetry": 0.37, "isotope": "45Sc", "quadrupole_coupling_size_MHz": 6.03, "highest_NQR_line_MHz": 1.27}, "Hf": {"Vzz_1e21_V_per_m2": 5.31, "asymmetry": 0.38, "isotope": "177Hf", "quadrupole_coupling_size_MHz": 432, "highest_NQR_line_MHz": 91.3}, "Al1": {"Vzz_1e21_V_per_m2": -5.36, "asymmetry": 0.12, "Vzz_axis": "at 36° to its shortest bond (to Hf)", "isotope": "27Al", "quadrupole_coupling_size_MHz": 19.0, "highest_NQR_line_MHz": 5.68}, "Al2": {"Vzz_1e21_V_per_m2": -5.31, "asymmetry": 0.12, "Vzz_axis": "at 36° to its shortest bond (to Hf)", "isotope": "27Al", "quadrupole_coupling_size_MHz": 18.8, "highest_NQR_line_MHz": 5.63}, "N1": {"Vzz_1e21_V_per_m2": -0.36, "asymmetry": 0.66, "isotope": "14N", "quadrupole_coupling_size_MHz": 0.179, "highest_NQR_line_MHz": 0.164}, "N2": {"Vzz_1e21_V_per_m2": 0.24, "asymmetry": 0.53, "isotope": "14N", "quadrupole_coupling_size_MHz": 0.119, "highest_NQR_line_MHz": 0.105}}}, "structure": {"cell": {"a": 9.63, "b": 5.562, "c": 14.68, "beta": 102.68}, "sites": [["Sc", "8f", 0.112, 0.0798, 0.0867], ["Sc", "8f", 0.2194, 0.0857, 0.4133], ["Hf", "8f", 0.0573, 0.4148, 0.9162], ["Al", "4e", 0, 0.9003, 0.25], ["Al", "8f", 0.1583, 0.425, 0.2494], ["N", "4c", 0.25, 0.25, 0], ["N", "8f", 0.0816, 0.2552, 0.5]], "relaxed_in": "r²SCAN", "starting_structure": "a calculated one from the Open Quantum Materials Database"}, "ground_state": {"method": "r²SCAN", "program": "dft", "energy_above_hull_meV_per_atom": 119, "magnetic_order": "none"}, "notes_on_the_results": {"notes": ["By Löwdin's projections, Al1's p orbital along the axis of Vzz holds 1.10 electrons, and the two across it 0.66 each on average; Al2's p orbital along the axis of Vzz holds 1.10 electrons, and the two across it 0.66 each on average. These counts move charge from anions to cations, so they compare only between sites with like neighbours, and to about 0.03 electron. In our tests such counts followed large changes of a gradient, but not always those of about 10%.", "At Sc1, Sc2, Hf, N1 and N2, a coarser mesh of k-points may change the gradient by up to a quarter, or by 0.04 × 10²¹ V/m² where it is small."]}, "run_times": {"this_property": ["r²SCAN single point with electric field gradients, 2 runs (24 atoms): 26 s (576 k-points) and 29 s (243 k-points) on 16 vCPUs.", "r²SCAN single point (24 atoms, 243 k-points): 46 s on 16 vCPUs (Intel Xeon).", "Together these used 27 vCPU-minutes."]}}